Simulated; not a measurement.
{"formula": "CdSc2S4", "space_group": "Fd-3m", "property": "an insulator's optical gap, which is its quasiparticle gap less the exciton's binding", "method": {"name": "G₀W₀ with the Wannier–Mott model, starting from the crystal as relaxed in r²SCAN", "program": "dft", "as_run": ["Optical gap by G₀W₀, with the Wannier–Mott model in place of the Bethe–Salpeter equation, in the DFT code, from r²SCAN's states on its structure from r²SCAN. Spin–orbit coupling, phonons and the ions' screening are left out."], "by_quantity": ["optical gap: G₀W₀ and the Wannier–Mott model, for the lowest exciton, which may be dark or indirect; with the binding by the Wannier–Mott model"], "in_general": "The lowest singlet exciton's binding energy is taken off G₀W₀'s gap from r²SCAN, which copper can make 1 eV too low. Spin–orbit coupling, phonons and the ions' screening are left out. The result missed 45 measured optical gaps above 3 eV by 0.4 eV on average, against HSE06's 0.8. It was 0.3 eV too high in d⁰ and f⁰ oxides under 5 eV, probably partly because our basis is incomplete, and averaged 0.3 too low above 5 eV. The DFT code calculates the quasiparticle levels and solves the equation. Our own scripts extrapolate both in k-points and basis, subtract the binding from the gap, and use the Wannier–Mott formula for an exciton that is too wide.", "caveats": ["No parameter was fitted to measurement, but r²SCAN is G₀W₀'s usual start here because it came nearest to measured gaps in tests, which may have included this crystal."]}, "notes": ["Optical gap by G₀W₀, with the Wannier–Mott model in place of the Bethe–Salpeter equation, in the DFT code, from r²SCAN's states on its structure from r²SCAN. Spin–orbit coupling, phonons and the ions' screening are left out."], "values": {"optical_gap_by_G₀W₀_and_the_Wannier–Mott_model_in_eV": "2.4 (with the binding by the Wannier–Mott model)", "energy_of_the_lowest_direct_exciton_by_G₀W₀_and_the_Wannier–Mott_model_in_eV": 2.4, "excess_of_the_least_direct_gap_over_the_band_gap_by_G₀W₀_before_the_exciton_in_eV": 0, "binding_energy_of_the_exciton_that_the_optical_gap_counts_in_eV": "0.06 (by the Wannier–Mott model)", "band_gap_by_G₀W₀_before_the_exciton_in_eV": 2.46, "is_found_to_have_a_dark_or_weak_lowest_exciton_with_no_bright_line_within_0.4_eV_(counted_as_no_if_its_brightness_isn't_calculated)": false}, "structure": {"origin_choice": 2, "cell": {"a": 10.774}, "sites": [["Cd", "8a", 0.125, 0.125, 0.125], ["Sc", "16d", 0.5, 0.5, 0.5], ["S", "32e", 0.2603, 0.2603, 0.2603]], "relaxed_in": "r²SCAN", "starting_structure": "a calculated one from the Materials Project"}, "notes_on_the_results": {"notes": ["Band gap by G₀W₀: 2.46 eV, direct, at Γ.", "The bands' curvature at r²SCAN's least direct gap suggests an exciton with a radius of 19 Å, too wide for the equation's k-meshes, so the equation wasn't tried. The Wannier–Mott model stands in, with r²SCAN's masses and an electronic permittivity of 6.48 by perturbation theory. It gives a binding energy of 0.06 eV. The exciton's brightness isn't calculated.", "Optical gap: 2.40 eV, with a numerical error of about 0.06 eV."], "on_the_method": {"caveats": ["The bands' curvature at r²SCAN's least direct gap suggests an exciton with a radius of 19 Å, too wide for the equation's k-meshes, so the equation wasn't tried. The Wannier–Mott model stands in, with r²SCAN's masses and an electronic permittivity of 6.48 by perturbation theory. It gives a binding energy of 0.06 eV."], "uncertainty_of_the_calculation": {"optical gap": "0.06 eV"}}}, "run_times": {"this_calculation": ["G₀W₀@r²SCAN quasiparticle energies with their ground state, 5 runs (14 atoms): from 9 s (1 k-point, 776 bands, 100 eV screening cutoff) to 32 s (3×3×3 k-mesh, 776 bands, 100 eV screening cutoff) on 4 vCPUs (AMD EPYC), summing to 1.8 min.", "G₀W₀@r²SCAN quasiparticle energies with their ground state (14 atoms, 1 k-point, 3,042 bands, 260 eV screening cutoff): 35 s on 16 vCPUs (Intel Xeon).", "r²SCAN single point with band energies (14 atoms, 3×3×3 k-mesh, bands at 4 k-points): 9 s on 4 vCPUs (AMD EPYC).", "r²SCAN single point with band energies (14 atoms, 5×5×5 k-mesh, bands at 53 k-points): 13 s on 16 vCPUs (Intel Xeon).", "r²SCAN DFPT permittivity and Born charges with their ground state (14 atoms, 5×5×5 k-mesh, 8×8×8 k-mesh for the field's response in a reduced basis): 3.8 min on 16 vCPUs (Intel Xeon).", "Together these used 81 vCPU-minutes."]}}